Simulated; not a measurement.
{"formula": "Rh4IrIn5", "space_group": "P4/mmm", "property": "optical response and colour of a metal", "method": {"name": "r²SCAN", "program": "dft", "known_error": "In our tests on 21 metals, its reflectance near 633 nm missed the measured one by 4 percentage points in the median, but by 19 to 28 in copper, TiN and AuAl₂, and in an earlier test by 38 in VN."}, "notes": ["The spectrum is that of independent particles, without local fields or spin–orbit coupling. The free electrons' damping isn't calculated, but taken as 0.1 eV. The transitions between bands are smeared by 0.1 eV, and their lifetimes, which would smooth peaks and dips, are left out.", "A reflectance is a flat surface's at normal incidence, and the colour is that of its mirror reflection in daylight. They and ε are means over polarisations. The film is free-standing and has that mean ε, and the sunlight is AM1.5G. The sphere is far smaller than the wavelength, and a value for a range is a mean over photon energy.", "The lowest plasmon is taken as the first energy at which ε₁ rises through zero with an ε₂ under 2, or under 5 if that zero is sharp. The strongest peak of energy loss can lie far higher. Over 8 eV ε₁ often grazes zero, so the plasmon can be many eV wide, and another zero could have counted. Its energy hasn't been tested against measurement."], "values": {"unscreened_plasma_energy_of_free_electrons_eV": 5.1, "least_unscreened_plasma_energy_over_polarisations_eV": 4.65, "polarisation_of_plasmon_and_onset": "along c", "lowest_plasmon_eV": 11.93, "interband_onset_eV": null, "reflectance_percent": {"450 nm": 45, "550 nm": 47, "633 nm": 49, "650 nm": 50}, "permittivity_at_633_nm": {"ε1": 0.35, "ε2": 15}, "interband_ε2": {"0.5 eV": 24, "0.75 eV": 17, "1 eV": 18, "1.25 eV": 18, "1.5 eV": 16, "2 eV": 14, "3 eV": 11, "5 eV": 8.6}, "colour_CIELAB": {"L*": 74, "a*": 0, "b*": 3, "C*": 3}, "sunlight_absorbed_by_an_opaque_piece_percent": 45, "daylight_through_a_10_nm_film_percent": 31, "width_of_hyperbolic_range_eV": 0.0, "absorption_of_a_small_sphere_in_water_um2_per_um3": {"400 to 700 nm": 19, "700 to 1350 nm": 6.8}, "mean_interband_ε2_from_800_to_2500_nm": 18}, "structure": {"cell": {"a": 3.134, "c": 16.8}, "sites": [["Rh", "2g", 0, 0, 0.2023], ["Rh", "2g", 0, 0, 0.4009], ["Ir", "1a", 0, 0, 0], ["In", "1d", 0.5, 0.5, 0.5], ["In", "2h", 0.5, 0.5, 0.1021], ["In", "2h", 0.5, 0.5, 0.3012]], "relaxed_in": "r²SCAN", "starting_structure": "a calculated one from the Alexandria database"}, "ground_state": {"method": "r²SCAN", "program": "dft", "energy_above_hull_meV_per_atom": 16, "magnetic_order": "none"}, "notes_on_the_results": {"notes": ["The free electrons' plasma energy is 5.10 eV (4.7 across c and 5.9 along c). The plasmon is given for light polarised along c, where the crystal conducts best. That polarisation's ε₁ first rises through zero at 2.94 eV, but with an ε₂ of 9.2 that is too damped to count as a plasmon. The lowest zero that is sharp, or has little loss, is the plasmon at 11.93 eV.", "Up to 8 eV, the mean ε₂ of the transitions between bands has a local peak of 12 at 6.7 eV. For light polarised along c, the ε₂ of the transitions between bands is already over 1 at 0.3 eV, the lowest energy that is looked at, so no onset is given. A clear window, in which it stays under 1 just above the plasmon, is looked for only where the plasmon lies under 5 eV.", "At 633 nm, by axis, ε is 1.5 + 17i across c and −1.9 + 11i along c.", "Between 0.5 and 5 eV, a small sphere of it in water absorbs with its most prominent peak at 3.88 eV, where its cross-section for each volume is 44 μm² per μm³ and ε is 0.92 + 6.3i for the polarisation that absorbs most. The sphere's plasmon needs ε₁ near −3.5 and a small ε₂.", "From 0.98 eV to 2.94 eV, ε₁ is negative for one polarisation and positive for another, and that is the widest of several such stretches. But to count as hyperbolic it has to be larger in size than ε₂ in both, and no such range is 0.05 eV wide. Within that stretch it comes nearest at 1.56 eV, where ε is 3.6 + 19i across c and −9.0 + 12i along c."]}, "run_times": {"this_property": ["r²SCAN single point with independent-particle optics (10 atoms, 392 k-points, 152 bands, k·p interpolation between the k-points): 2.6 min on 4 vCPUs (AMD EPYC)."]}}